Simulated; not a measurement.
{"property": "hyperfine couplings of a paramagnetic defect, as ESR and ENDOR would see them", "host": "hafnon, HfSiO₄", "formula": "HfSiO4", "defect": "B on a site of Si next to Si on a site of Hf", "symbol": "B_Si–Si_Hf", "charge": 0, "spin_S": "1/2", "method": "Every coupling is calculated by DFT, and not measured, in the plane-wave PAW program VASP 6.6.1 (a patched build), with the tensors as in Szász, Hornos, Marsman and Gali (Phys. Rev. B 88, 075202). Each is under its method's name: the screened hybrid HSE06; DD-PBE0, an unscreened hybrid with a share of 1/ε∞ = 0.269 of exact exchange (with ε∞ from r²SCAN in our DFT code); the meta-GGA r²SCAN; or the GGA PBEsol. With less exact exchange a trapped carrier tends to spread further. The cell has 180 sites, on r²SCAN's lattice from our DFT code, with the Γ point alone, a cutoff of 400 eV and the PAW files B, Hf_sv, O and Si_GW. The starting structure and the spin came from an earlier search over sites, shapes and spins, in r²SCAN and HSE06 in our DFT code. HSE06 relaxed it at that spin, aiming at forces under 0.05 eV/Å. Each method was then made self-consistent at that one structure and spin, from HSE06's orbitals. The contact term includes VASP's perturbative term for the core's polarisation at B and O, which VASP finds with a GGA's potential in every method. It leaves out the frozen core's polarisation at Hf and Si. No quadrupole coupling is given for Hf, as the field gradient there depends too much on the PAW file or on spin–orbit coupling. The calculation is scalar-relativistic, with no spin–orbit coupling, and so has no g shift and no orbital term. It has no vibrations either. Nuclear spins, moments and abundances are from EasySpin's table, after Stone (IAEA INDC(NDS)-0658 and 0650).", "lab_check": "For nuclei other than transition-metal guests' own, the method passed its check against 73 measured couplings of 45 centres: HSE06's median error in a coupling's size was 7%, with 65 within 30%. DD-PBE0's was 7%, r²SCAN's 10% and PBEsol's 19%. HSE06's median error in 16 measured quadrupole couplings' sizes was 8%, and 58 of 71 centres had the point group of their source's model. Signs weren't checked, and many of the measured values were read from abstracts or from others' tables. Another 8 measured centres have no finished calculation.", "known_error": "In tests in HSE06 on a few centres, the largest coupling of the atom with the most spin changed by up to 7% in a cell twice as large (5 centres, in SiC, AlN, Si₃N₄ and HfO₂), by up to 3% with a higher cutoff and finer grids (9 centres), and by under 1% when relaxed further (10). In the first two of those tests, weaker couplings changed by up to 11% and 6%. All of those were at the Γ point. For five more centres in smaller cells of InGaZnO₄, In₂O₃ and ZnO, three of them at a mean-value point, the higher cutoff and finer grids changed none by over 4%. In narrower gaps the spin reaches further, and the errors are larger: for Se⁺ in Si, in PBEsol, 512 sites on a mesh changed the nearest Si's coupling by about 20%, and a weaker one by over a factor of two. Each PAW file was tested on a few small radicals or free ions, against all-electron X2C in PySCF in the same functional, with the coupling's operator by our own code. Each isotope below has VASP's error in a for the worst test with s-like spin, and for the worst with pure p or d spin, whose a comes from polarisation alone, where there was such a test. Those errors are percentages of the all-electron HSE06 value, and a positive one lies on the side away from zero. With p or d spin, much of r²SCAN's and PBEsol's difference from HSE06 in a is this error in the core's treatment, so b and the atoms' spins compare the functionals more fairly. The field gradients weren't tested in that way. Quadrupole couplings of B, Zn, Ga, Ge and In may be somewhat off. Searching 61 defects again, with three times the random moves, found a lower state at 7 of their 183 stable charges (4%).", "definitions": "Couplings are for H = S·A·I, with the state's whole spin S, and include the sign of the isotope's magnetic moment. The isotropic part a is the contact term. The axial part b is half of the dipolar principal value of largest size, so an axial tensor has a + 2b along its axis and a − b across it. At g = 2, 28.0 MHz splits a line by 1 mT. Vzz is the electric field gradient's principal value of largest size, and η is |Vxx − Vyy|/|Vzz|. In the methods other than HSE06, b and Vzz are from the principal values whose axes lie nearest to HSE06's. An atom's spin is the net spin, in electrons, of all the space that is nearer to it than to any other atom, so a vacancy's is shared among its neighbours. The parts by angular momentum are those within its PAW sphere, which misses much of a diffuse orbital and can take in some of a neighbour's. Places are in Å from the defect's middle. They and the axes are in the Cartesian frame of the primitive cell below. A small v is a vacancy.", "notes": ["The search met a lower state, at this charge or another, in which the host had rearranged further or another defect had formed. That state wasn't taken as a start."], "structure_in_HSE06": {"in_words": "One B lies 0.48 Å from a 4-fold site of Si, with 3 O at 1.38 to 1.39 Å. One Si lies 0.64 Å from an 8-fold site of Hf, with 5 O at 1.68 to 1.86 Å. Those two atoms are 4.46 Å apart.", "atoms_as_element_x_y_z_spin": ["B 2.02 -0.26 0.89 0.00", "Si -2.02 0.26 -0.89 -0.01", "O 2.62 -0.27 -0.36 0.00", "O 1.74 -1.39 1.65 0.00", "O 1.75 0.87 1.64 0.00", "O -0.42 -0.23 -0.96 0.72", "O -1.87 1.90 -1.28 0.00", "O -3.62 -0.18 -0.47 0.00", "O -2.68 -0.12 -2.58 0.00", "O -1.74 0.85 0.85 0.04", "Hf 1.63 -0.26 3.57 0.00", "O -1.78 -2.46 -1.25 0.00", "O -1.68 -1.64 1.22 0.01", "O -0.23 -0.25 -3.07 0.24", "O 3.73 -0.25 3.21 0.00"]}, "spin_on_all_atoms_by_element": {"HSE06": {"B": 0.0, "Hf": -0.01, "O": 1.01, "Si": 0.0}, "DD-PBE0": {"B": 0.0, "Hf": -0.01, "O": 1.01, "Si": 0.0}, "r²SCAN": {"B": 0.0, "Hf": -0.01, "O": 1.01, "Si": 0.0}, "PBEsol": {"B": 0.0, "Hf": -0.01, "O": 1.0, "Si": 0.01}}, "isotopes": {"²⁹Si": {"I": "1/2", "γ/2π_MHz/T": -8.465, "natural_abundance_percent": 4.6832, "tests_on_radicals": {"with s-like spin": {"all_electron_a_in_HSE06_MHz": -416, "VASP's_error_percent": {"HSE06": 1, "r²SCAN": -5, "PBEsol": 2}}, "with pure p spin": {"all_electron_a_in_HSE06_MHz": -145, "VASP's_error_percent": {"HSE06": 3, "r²SCAN": -15, "PBEsol": 8}}, "VASP's_error_in_b_in_HSE06_percent": -1}}, "¹¹B": {"I": "3/2", "γ/2π_MHz/T": 13.663, "Q_barn": 0.04059, "natural_abundance_percent": 80.1, "tests_on_radicals": {"with s-like spin": {"all_electron_a_in_HSE06_MHz": 375, "VASP's_error_percent": {"HSE06": 1, "r²SCAN": 2, "PBEsol": 4}}, "with pure p spin": {"all_electron_a_in_HSE06_MHz": -22.0, "VASP's_error_percent": {"HSE06": 99, "r²SCAN": -81, "PBEsol": 5}}, "VASP's_error_in_b_in_HSE06_percent": 2}}, "¹⁷O": {"I": "5/2", "γ/2π_MHz/T": -5.774, "Q_barn": -0.0256, "natural_abundance_percent": 0.038, "tests_on_radicals": {"with s-like spin": {"all_electron_a_in_HSE06_MHz": -275, "VASP's_error_percent": {"HSE06": 3, "r²SCAN": 15, "PBEsol": 6}}, "with pure p spin": {"all_electron_a_in_HSE06_MHz": -58.8, "VASP's_error_percent": {"HSE06": 5, "r²SCAN": 69, "PBEsol": 19}}, "VASP's_error_in_b_in_HSE06_percent": 2}}, "¹⁷⁷Hf": {"I": "7/2", "γ/2π_MHz/T": 1.728, "Q_barn": 3.37, "natural_abundance_percent": 18.6, "tests_on_radicals": {"with pure d spin": "none", "with s-like spin": {"all_electron_a_in_HSE06_MHz": 511, "VASP's_error_percent": {"HSE06": 10, "r²SCAN": 10, "PBEsol": 12}}, "VASP's_error_in_b_in_HSE06_percent": -7}}}, "about_the_shells": "No symmetry was imposed on the runs. The approximate point group has those of the crystal's operations that keep the nearby atoms within 0.07 Å (0.2 Å in a flexible network, if its bonds match), and the main spins and their couplings within 15%, in HSE06 or on a mesh if one was run. Spins and tensors are averaged over it, since the supercell and its k-point often have less symmetry than the defect. Where they split like nuclei by more than that, the group found is too low. A shell is the nuclei of one element that lie about as far from the defect's middle and whose principal values match within about 5% of the largest, by symmetry or by chance. Its values are their mean, and its place, neighbours and axis are those of one of them. Only the defect's own atoms, those with the most spin and the most strongly coupled are given, and none that lies nearly as close to the defect's image in the next cell. The values are for one frozen structure, whose spin can be gathered on fewer atoms than ESR finds. A real centre that hops or tunnels between like distortions shows their average, and one on another of the host's sites may differ.", "approximate_point_group": "C1", "shells": [{"nucleus": "²⁹Si", "count": 1, "role": "the defect's own", "place_Å": "-2.02 0.26 -0.89", "from_the_nearest_atom_with_the_most_spin_Å": 1.68, "neighbours": "5 O at 1.68 to 1.86 Å", "spin_on_each_atom": {"HSE06": -0.006, "DD-PBE0": -0.006, "r²SCAN": -0.007, "PBEsol": -0.003}, "spin_in_its_sphere_in_HSE06": {"s": -0.004, "p": -0.006, "d": 0.002}, "isotropic_a_MHz": {"HSE06": 39.8, "DD-PBE0": 40.3, "r²SCAN": 39.1, "PBEsol": 33.8}, "axial_b_MHz": {"HSE06": 0.98, "DD-PBE0": 0.96, "r²SCAN": 0.94, "PBEsol": 1.17}, "principal_values_in_HSE06_MHz": [41.7, 39.3, 38.3], "axis_of_b_in_HSE06": "0.05 1.00 -0.05"}, {"nucleus": "¹¹B", "count": 1, "role": "the defect's own", "place_Å": "2.02 -0.26 0.89", "from_the_nearest_atom_with_the_most_spin_Å": 3.07, "neighbours": "3 O at 1.38 to 1.39 Å", "spin_on_each_atom": {"HSE06": 0.0, "DD-PBE0": 0.0, "r²SCAN": 0.0, "PBEsol": 0.001}, "isotropic_a_MHz": {"HSE06": -0.1, "DD-PBE0": -0.11, "r²SCAN": -0.11, "PBEsol": -0.09}, "core's_part_of_a_in_HSE06_MHz": 0.02, "axial_b_MHz": {"HSE06": 0.69, "DD-PBE0": 0.7, "r²SCAN": 0.66, "PBEsol": 0.62}, "principal_values_in_HSE06_MHz": [1.27, -0.81, -0.78], "axis_of_b_in_HSE06": "0.81 -0.02 0.58", "quadrupole_coupling_eQVzz/h_MHz": {"HSE06": 3.45, "DD-PBE0": 3.47, "r²SCAN": 3.43, "PBEsol": 3.12}, "η_in_HSE06": 0.12}, {"nucleus": "¹⁷O", "count": 1, "role": "the one with the most spin in HSE06", "place_Å": "-0.42 -0.23 -0.96", "neighbours": "1 Si at 1.68 Å and 1 Hf at 2.49 Å", "spin_on_each_atom": {"HSE06": 0.72, "DD-PBE0": 0.729, "r²SCAN": 0.685, "PBEsol": 0.619}, "spin_in_its_sphere_in_HSE06": {"s": 0.012, "p": 0.605}, "isotropic_a_MHz": {"HSE06": -59.4, "DD-PBE0": -60.1, "r²SCAN": -101, "PBEsol": -39.0}, "core's_part_of_a_in_HSE06_MHz": 98.0, "axial_b_MHz": {"HSE06": -115, "DD-PBE0": -116, "r²SCAN": -110, "PBEsol": -97.3}, "principal_values_in_HSE06_MHz": [-289, 57.1, 54.3], "axis_of_b_in_HSE06": "0.01 0.11 0.99", "quadrupole_coupling_eQVzz/h_MHz": {"HSE06": 11.3, "DD-PBE0": 11.4, "r²SCAN": 10.8, "PBEsol": 9.88}, "η_in_HSE06": 0.91}, {"nucleus": "¹⁷O", "count": 1, "place_Å": "-0.23 -0.25 -3.07", "from_the_nearest_atom_with_the_most_spin_Å": 2.12, "neighbours": "1 Si at 1.59 Å and 1 Hf at 2.00 Å", "spin_on_each_atom": {"HSE06": 0.239, "DD-PBE0": 0.233, "r²SCAN": 0.256, "PBEsol": 0.283}, "spin_in_its_sphere_in_HSE06": {"s": 0.011, "p": 0.208}, "isotropic_a_MHz": {"HSE06": -80.5, "DD-PBE0": -81.5, "r²SCAN": -88.4, "PBEsol": -62.8}, "core's_part_of_a_in_HSE06_MHz": 34.0, "axial_b_MHz": {"HSE06": -41.2, "DD-PBE0": -40.4, "r²SCAN": -43.7, "PBEsol": -46.3}, "principal_values_in_HSE06_MHz": [-163, -39.8, -38.8], "axis_of_b_in_HSE06": "-0.28 0.00 0.96", "quadrupole_coupling_eQVzz/h_MHz": {"HSE06": 3.76, "DD-PBE0": 3.69, "r²SCAN": 3.71, "PBEsol": 4.01}, "η_in_HSE06": 0.72}, {"nucleus": "¹⁷O", "count": 1, "place_Å": "-1.74 0.85 0.85", "from_the_nearest_atom_with_the_most_spin_Å": 2.48, "neighbours": "2 Si at 1.67 to 1.86 Å and 1 Hf at 2.24 Å", "spin_on_each_atom": {"HSE06": 0.036, "DD-PBE0": 0.035, "r²SCAN": 0.041, "PBEsol": 0.047}, "spin_in_its_sphere_in_HSE06": {"s": 0.002, "p": 0.031}, "isotropic_a_MHz": {"HSE06": -12.7, "DD-PBE0": -12.8, "r²SCAN": -14.6, "PBEsol": -11.0}, "core's_part_of_a_in_HSE06_MHz": 5.14, "axial_b_MHz": {"HSE06": -6.73, "DD-PBE0": -6.64, "r²SCAN": -7.6, "PBEsol": -7.98}, "principal_values_in_HSE06_MHz": [-26.1, -6.0, -5.91], "axis_of_b_in_HSE06": "0.67 -0.41 -0.62", "quadrupole_coupling_eQVzz/h_MHz": {"HSE06": 4.46, "DD-PBE0": 4.47, "r²SCAN": 4.15, "PBEsol": 4.0}, "η_in_HSE06": 0.73}, {"nucleus": "¹⁷⁷Hf", "count": 1, "place_Å": "1.64 -0.27 -2.35", "from_the_nearest_atom_with_the_most_spin_Å": 2.49, "neighbours": "8 O at 2.00 to 2.49 Å", "spin_on_each_atom": {"HSE06": -0.01, "DD-PBE0": -0.01, "r²SCAN": -0.01, "PBEsol": -0.009}, "spin_in_its_sphere_in_HSE06": {"p": -0.001, "d": -0.009}, "isotropic_a_MHz": {"HSE06": -12.5, "DD-PBE0": -12.6, "r²SCAN": -12.6, "PBEsol": -11.5}, "axial_b_MHz": {"HSE06": -0.57, "DD-PBE0": -0.59, "r²SCAN": -0.59, "PBEsol": -0.42}, "principal_values_in_HSE06_MHz": [-13.6, -12.2, -11.6], "axis_of_b_in_HSE06": "0.93 0.01 -0.37"}, {"nucleus": "²⁹Si", "count": 1, "place_Å": "-1.62 -0.24 -3.85", "from_the_nearest_atom_with_the_most_spin_Å": 3.13, "neighbours": "4 O at 1.59 to 1.66 Å", "spin_on_each_atom": {"HSE06": 0.005, "DD-PBE0": 0.005, "r²SCAN": 0.005, "PBEsol": 0.008}, "spin_in_its_sphere_in_HSE06": {"s": -0.001, "p": -0.001, "d": 0.005}, "isotropic_a_MHz": {"HSE06": 7.32, "DD-PBE0": 7.27, "r²SCAN": 8.36, "PBEsol": 6.57}, "axial_b_MHz": {"HSE06": 0.81, "DD-PBE0": 0.79, "r²SCAN": 0.83, "PBEsol": 0.93}, "principal_values_in_HSE06_MHz": [8.93, 7.05, 5.97], "axis_of_b_in_HSE06": "-0.01 1.00 0.01"}, {"nucleus": "²⁹Si", "count": 1, "place_Å": "-1.65 -0.30 2.06", "from_the_nearest_atom_with_the_most_spin_Å": 3.25, "neighbours": "4 O at 1.57 to 1.67 Å", "spin_on_each_atom": {"HSE06": 0.0, "DD-PBE0": 0.0, "r²SCAN": 0.0, "PBEsol": 0.001}, "isotropic_a_MHz": {"HSE06": 1.69, "DD-PBE0": 1.68, "r²SCAN": 2.02, "PBEsol": 1.88}, "axial_b_MHz": {"HSE06": -0.42, "DD-PBE0": -0.42, "r²SCAN": -0.42, "PBEsol": -0.39}, "principal_values_in_HSE06_MHz": [2.15, 2.06, 0.85], "axis_of_b_in_HSE06": "-0.42 0.00 0.91"}], "agreement_between_methods": {"about": "Each is against HSE06. The overlap is 1 − Σ|s − s′|/Σ(|s| + |s′|) over all atoms, and is 1 where their spins are the same. The counts and the mean are over the shells above that have a principal value of 5 MHz or more in HSE06, and the mean is of the changes' sizes, in the principal value whose axis lies nearest to that of HSE06's largest. DD-PBE0 has nearly HSE06's share of exact exchange in this host, so their agreement is little test.", "DD-PBE0": {"overlap_of_the_atoms'_spins": 0.99, "shells_with_the_same_sign_of_a": "6 of 6", "same_strongest_shell": true, "mean_change_in_the_largest_principal_value_percent": 1}, "r²SCAN": {"overlap_of_the_atoms'_spins": 0.97, "shells_with_the_same_sign_of_a": "6 of 6", "same_strongest_shell": true, "mean_change_in_the_largest_principal_value_percent": 8}, "PBEsol": {"overlap_of_the_atoms'_spins": 0.9, "shells_with_the_same_sign_of_a": "6 of 6", "same_strongest_shell": true, "mean_change_in_the_largest_principal_value_percent": 9}}, "host_crystal": {"space_group": "I4_1/amd", "primitive_cell_Å": ["3.2906 3.2906 2.9854", "-3.2906 -3.2906 2.9854", "3.2906 -3.2906 -2.9854"], "supercell_matrix": [[3, 1, 1], [-1, 0, 2], [-2, -3, -2]], "nearest_image_Å": 13.7}, "run_times": ["a rough start in PBEsol or PBEsol+U, an HSE06 relaxation, and the couplings in HSE06 and then in the three other methods, in VASP (180 atoms): 13,239 s on 16 vCPUs (Intel Xeon)."]}